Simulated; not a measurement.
{"formula": "Ba2BiMnS5", "space_group": "Cmc2_1", "property": "dielectric response", "method": {"name": "PBEsol+U (U = 3.9 eV on Mn) perturbation theory, at 0 K", "program": "dft", "known_error": "In our tests of PBEsol on magnetic insulators, nearly all with a U, the electronic permittivity was typically 17% above the measured one (17 crystals, whose mean errors ran from 5 to 40%), and the static one typically 15% off, mostly too high, and at worst by about 43% (19, many measured at room temperature)."}, "notes": ["The values leave out spin–orbit coupling.", "The remaining notes are on the crystal's structure and ground state.", "Without spin–orbit coupling, the gap in r²SCAN+rVV10 of a compound of Pb, Bi or Po can be far wider than the real one, as it is in PbTe and Bi₂Te₃.", "r²SCAN+rVV10 can choose the wrong magnetic order, or give one to a crystal that really has none."], "caution": "The crystal's structure or ground state is in some doubt; see the notes after the results.", "structure": {"cell": {"a": 4.206, "b": 17.775, "c": 12.738}, "sites": [["Ba", "4a", 0, 0.1173, 0], ["Ba", "4a", 0, 0.1327, 0.3562], ["Bi", "4a", 0, 0.1993, 0.6603], ["Mn", "4a", 0, 0.4523, 0.2642], ["S", "4a", 0, 0.0198, 0.6947], ["S", "4a", 0, 0.2971, 0.0168], ["S", "4a", 0, 0.3232, 0.3167], ["S", "4a", 0, 0.3437, 0.6764], ["S", "4a", 0, 0.4932, 0.9206]], "relaxed_in": "r²SCAN+rVV10", "starting_structure": "a calculated one from the Alexandria database"}, "values": {"static_permittivity": null, "electronic_permittivity": null, "ionic_permittivity": null, "refractive_index": null, "principal_refractive_indices": null, "birefringence": null, "reflectance_below_the_gap": null, "electronic_polarisability_Å3_per_formula_unit": null, "static_permittivity_tensor": null, "electronic_permittivity_tensor": null, "born_charges_e": null, "infrared_active_frequencies_cm-1": null, "permittivity_that_each_adds": null, "other_optical_frequencies_cm-1": null, "highest_polar_longitudinal_frequency_cm-1": null}, "ground_state": {"method": "r²SCAN+rVV10", "program": "dft", "energy_above_hull_meV_per_atom": 43, "magnetic_order": "antiferromagnetic"}, "notes_on_the_results": {"notes": ["No permittivity is given. In r²SCAN+rVV10 the gap is under 0.3 eV, so the crystal was relaxed again in PBEsol+U, with a U of 3.9 eV on Mn. These results are for that crystal, and the structure that is given is the one from which it began. The new cell is 2.6% smaller. In PBEsol+U the crystal has no gap, so it screens a steady field completely.", "The remaining notes are on the crystal's structure and ground state.", "Against the structure on which the magnetic orders were first compared, the lowest one's relaxation shifts atoms by up to 0.09 Å.", "The ground state's band edges weren't searched for again with spin–orbit coupling, so its gap with that may be too wide."]}, "run_times": {"this_property": ["r²SCAN+U+rVV10 single point, 4 runs (36 atoms, spin-polarised): from 14 s (12 k-points) to 97 s (48 k-points) on 16 vCPUs, summing to 2.9 min.", "r²SCAN+U+rVV10 search for the lowest filling of the orbitals (36 atoms, 4 k-points, spin-polarised, light settings): 20 s on 16 vCPUs (Intel Xeon).", "r²SCAN+U+rVV10 relaxation (36 atoms, 24 k-points, spin-polarised, 8 steps): 62 s on 16 vCPUs (Intel Xeon).", "PBEsol+U single point, 3 runs (36 atoms, spin-polarised): from 18 s (12 k-points) to 2.2 min (100 k-points) on 16 vCPUs (Intel Xeon), summing to 3.0 min.", "PBEsol+U search for the lowest filling of the orbitals (36 atoms, 4 k-points, spin-polarised, light settings): 3.1 min on 4 vCPUs (Intel Xeon).", "PBEsol+U relaxation (36 atoms, 48 k-points, spin-polarised, 8 steps): 2.5 min on 16 vCPUs (Intel Xeon).", "PBEsol+U single point with band energies, 3 runs (36 atoms, 100 k-points, spin-polarised): from 2.6 min (bands at 25 k-points) to 4.4 min (bands at 30 k-points) on 16 vCPUs (Intel Xeon), summing to 11 min.", "Together these used 5.9 vCPU-hours."]}}